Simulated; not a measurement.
{"formula": "GaSnS2", "space_group": "I4/mcm", "property": "lattice thermal conductivity", "of": {"temperature_K": 300}, "method": {"name": "harmonic phonons by finite displacements in r²SCAN", "program": "Our DFT code for the forces and phonopy 4.13 for the interpolation, with our own scripts for the force constants and sums", "known_error": "In our tests of r²SCAN, 11 of 136 crystals with a measured structure had an imaginary mode, and in 7 crystals whose lowest mode was at 20i to 73i cm⁻¹, VASP's lay within 9 cm⁻¹ of it."}, "notes": ["The electrons are smeared by 0.15 eV, which weakens any anomaly that comes from the Fermi surface.", "In a metal an imaginary mode can depend on the functional: in our test on a compound without moments, one of about 70i cm⁻¹ in r²SCAN was a real 75 in PBEsol.", "The k-points can move a metal's low modes far: in our tests a denser mesh raised one by half in one metal, and made a large imaginary one real in another.", "Wavevectors q are in the reciprocal axes of the conventional cell.", "The values leave out spin–orbit coupling."], "caution": "Some of these results are doubtful; see the notes after them.", "structure": {"cell": {"a": 7.84, "c": 6.265}, "sites": [["Ga", "4b", 0, 0.5, 0.25], ["Sn", "4c", 0, 0, 0], ["S", "8h", 0.1539, 0.6539, 0]], "relaxed_in": "r²SCAN", "starting_structure": "a calculated one from the Alexandria database"}, "values": {"conductivity_W_per_m_K": null}, "ground_state": {"method": "r²SCAN", "program": "our DFT code", "energy_above_hull_meV_per_atom": 116, "magnetic_order": "none"}, "notes_on_the_results": {"notes": ["No conductivity was calculated, since the Boltzmann equation needs every phonon to be real.", "The imaginary modes weren't calculated again with more k-points, although too few can make one where the bands are steep.", "There are imaginary modes at 2 of the 4 wavevectors that were calculated. The lowest calculated mode is 67i cm⁻¹ at q = (1/2, 1/2, 0). It has 90% of its kinetic energy on S and 10% on Sn, and moves the atoms mostly perpendicular to c. S moves furthest. So the crystal, as calculated, would distort at 0 K, unless zero-point motion prevents it. Heat can make such a structure stable, which harmonic phonons can't show."]}, "run_times": {"this_property": ["Our DFT code, r²SCAN single point (8 atoms, 8×8×8 k-mesh): 18 s on 4 vCPUs (Intel Xeon).", "Our DFT code, r²SCAN single point, 20 runs: from 16 s (8 atoms, 8×8×8 k-mesh) to 63 s (16 atoms, 256 k-points) on 16 vCPUs, summing to 13 min.", "phonopy, phonon spectrum and thermal properties from given force constants (8 atoms): 1 s on 4 vCPUs (AMD EPYC).", "phonopy, phonon density of states from given force constants (8 atoms): 2 s on 4 vCPUs (AMD EPYC).", "Together these used 3.5 vCPU-hours."]}}